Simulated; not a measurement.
{"formula": "C16H10BrNO3", "space_group": "P-1", "property": "electric field gradients and quadrupole couplings", "method": {"name": "r²SCAN+rVV10", "program": "dft", "known_error": "In our tests on 74 crystals, 83 quadrupole couplings of various elements lay typically 10% from the measured ones, and within 25% four times in five, though small ones can be far off."}, "notes": ["The gradients are for atoms at rest. Vzz is the tensor's principal value of largest size. A coupling is the size of eQVzz/h, for the isotope's tabulated quadrupole moment Q (Stone, IAEA, INDC(NDS)-0833, 2021). A site's number counts its element's sites in the structure's order.", "Our tests had no ²H, and no ¹⁴N in a molecule. Where water or a CH₃, NH₃ or NH₄ group turns, a measured coupling is an average, and can be far smaller.", "The remaining notes are on the crystal's structure and ground state.", "In a crystal of molecules, the gap in r²SCAN+rVV10 was typically 35 to 45% narrower than by G₀W₀ in our tests."], "caution": "Some of these results are doubtful; see the notes after them.", "values": {"sites": {"C1": {"Vzz_1e21_V_per_m2": 3.38, "asymmetry": 0.03}, "C2": {"Vzz_1e21_V_per_m2": 2.77, "asymmetry": 0.48}, "C3": {"Vzz_1e21_V_per_m2": 2.02, "asymmetry": 0.24}, "C4": {"Vzz_1e21_V_per_m2": 4.12, "asymmetry": 0.32}, "C5": {"Vzz_1e21_V_per_m2": 2.47, "asymmetry": 0.21}, "C6": {"Vzz_1e21_V_per_m2": -3.41, "asymmetry": 0.93}, "C7": {"Vzz_1e21_V_per_m2": 2.07, "asymmetry": 0.18}, "C8": {"Vzz_1e21_V_per_m2": -3.87, "asymmetry": 0.4}, "C9": {"Vzz_1e21_V_per_m2": 2.79, "asymmetry": 0.23}, "C10": {"Vzz_1e21_V_per_m2": 2.49, "asymmetry": 0.33}, "C11": {"Vzz_1e21_V_per_m2": 2.82, "asymmetry": 0.13}, "C12": {"Vzz_1e21_V_per_m2": -3.05, "asymmetry": 0.09}, "C13": {"Vzz_1e21_V_per_m2": 3.15, "asymmetry": 0.19}, "C14": {"Vzz_1e21_V_per_m2": 2.45, "asymmetry": 0.2}, "C15": {"Vzz_1e21_V_per_m2": -3.67, "asymmetry": 0.13}, "C16": {"Vzz_1e21_V_per_m2": 2.72, "asymmetry": 0.51}, "H1": {"Vzz_1e21_V_per_m2": 2.87, "asymmetry": 0.05, "isotope": "2H", "quadrupole_coupling_size_MHz": 0.198, "highest_NQR_line_MHz": 0.151}, "H2": {"Vzz_1e21_V_per_m2": 2.87, "asymmetry": 0.03, "isotope": "2H", "quadrupole_coupling_size_MHz": 0.198, "highest_NQR_line_MHz": 0.15}, "H3": {"Vzz_1e21_V_per_m2": 2.91, "asymmetry": 0.07, "isotope": "2H", "quadrupole_coupling_size_MHz": 0.201, "highest_NQR_line_MHz": 0.154}, "H4": {"Vzz_1e21_V_per_m2": 2.76, "asymmetry": 0.12, "isotope": "2H", "quadrupole_coupling_size_MHz": 0.191, "highest_NQR_line_MHz": 0.149}, "H5": {"Vzz_1e21_V_per_m2": 2.83, "asymmetry": 0.05, "isotope": "2H", "quadrupole_coupling_size_MHz": 0.196, "highest_NQR_line_MHz": 0.149}, "H6": {"Vzz_1e21_V_per_m2": 2.84, "asymmetry": 0.07, "isotope": "2H", "quadrupole_coupling_size_MHz": 0.196, "highest_NQR_line_MHz": 0.151}, "H7": {"Vzz_1e21_V_per_m2": 2.88, "asymmetry": 0.06, "isotope": "2H", "quadrupole_coupling_size_MHz": 0.199, "highest_NQR_line_MHz": 0.152}, "H8": {"Vzz_1e21_V_per_m2": 2.91, "asymmetry": 0.04, "isotope": "2H", "quadrupole_coupling_size_MHz": 0.201, "highest_NQR_line_MHz": 0.153}, "H9": {"Vzz_1e21_V_per_m2": 2.76, "asymmetry": 0.09, "isotope": "2H", "quadrupole_coupling_size_MHz": 0.19, "highest_NQR_line_MHz": 0.147}, "H10": {"Vzz_1e21_V_per_m2": 3.17, "asymmetry": 0.22, "isotope": "2H", "quadrupole_coupling_size_MHz": 0.219, "highest_NQR_line_MHz": 0.176}, "O1": {"Vzz_1e21_V_per_m2": -15.7, "asymmetry": 0.2, "isotope": "17O", "quadrupole_coupling_size_MHz": 9.74, "highest_NQR_line_MHz": 2.9}, "O2": {"Vzz_1e21_V_per_m2": -15.5, "asymmetry": 0.15, "isotope": "17O", "quadrupole_coupling_size_MHz": 9.62, "highest_NQR_line_MHz": 2.87}, "O3": {"Vzz_1e21_V_per_m2": 15.3, "asymmetry": 0.15, "isotope": "17O", "quadrupole_coupling_size_MHz": 9.45, "highest_NQR_line_MHz": 2.82}, "N": {"Vzz_1e21_V_per_m2": -6.78, "asymmetry": 0.36, "isotope": "14N", "quadrupole_coupling_size_MHz": 3.35, "highest_NQR_line_MHz": 2.81}, "Br": {"Vzz_1e21_V_per_m2": 71.4, "asymmetry": 0.08, "Vzz_axis": "towards a neighbouring C", "isotope": "79Br", "quadrupole_coupling_size_MHz": 533, "highest_NQR_line_MHz": 267}}}, "structure": {"cell": {"a": 5.63, "b": 7.844, "c": 14.448, "alpha": 96.38, "beta": 99.61, "gamma": 91.53}, "sites": [["C", "2i", 0.0197, 0.2472, 0.4124], ["C", "2i", 0.0312, 0.127, 0.8669], ["C", "2i", 0.0678, 0.3472, 0.2368], ["C", "2i", 0.0822, 0.4016, 0.1446], ["C", "2i", 0.0858, 0.2643, 0.701], ["C", "2i", 0.1232, 0.8285, 0.2932], ["C", "2i", 0.1243, 0.6497, 0.9272], ["C", "2i", 0.1417, 0.7401, 0.7501], ["C", "2i", 0.1517, 0.8984, 0.2115], ["C", "2i", 0.1677, 0.7905, 0.6627], ["C", "2i", 0.2316, 0.3346, 0.4012], ["C", "2i", 0.2418, 0.2229, 0.8629], ["C", "2i", 0.2548, 0.3834, 0.3143], ["C", "2i", 0.2679, 0.2892, 0.779], ["C", "2i", 0.3184, 0.7355, 0.9077], ["C", "2i", 0.4565, 0.2014, 0.0244], ["H", "2i", 0.0018, 0.2063, 0.4802], ["H", "2i", 0.0074, 0.0725, 0.9301], ["H", "2i", 0.1065, 0.3189, 0.637], ["H", "2i", 0.122, 0.6171, 0.9979], ["H", "2i", 0.3132, 0.973, 0.2069], ["H", "2i", 0.3315, 0.8598, 0.6555], ["H", "2i", 0.3776, 0.3621, 0.4607], ["H", "2i", 0.4166, 0.4513, 0.3038], ["H", "2i", 0.4322, 0.3625, 0.7765], ["H", "2i", 0.4378, 0.6554, 0.0733], ["O", "2i", 0.2589, 0.4863, 0.1298], ["O", "2i", 0.3128, 0.1024, 0.0482], ["O", "2i", 0.3318, 0.7799, 0.8216], ["N", "2i", 0.4318, 0.2618, 0.939], ["Br", "2i", 0.3718, 0.8623, 0.4014]], "relaxed_in": "r²SCAN+rVV10", "starting_structure": "a measured one from the Crystallography Open Database"}, "ground_state": {"method": "r²SCAN+rVV10", "program": "dft", "energy_above_hull_meV_per_atom": 275, "magnetic_order": "none"}, "notes_on_the_results": {"notes": ["By Löwdin's projections, Br's p orbital along the axis of Vzz holds 1.22 electrons, and the two across it 1.94 each on average. These counts move charge from anions to cations, so they compare only between sites with like neighbours, and to about 0.03 electron. In our tests such counts followed large changes of a gradient, but not always those of about 10%.", "Where the asymmetry is near 1, Vzz's sign and axis say little."]}, "run_times": {"this_property": ["r²SCAN+rVV10 single point with electric field gradients (62 atoms, 80 k-points): 26 s on 16 vCPUs (AMD EPYC).", "r²SCAN+rVV10 single point (62 atoms, 80 k-points): 42 s on 16 vCPUs (AMD EPYC).", "Together these used 18 vCPU-minutes."]}}